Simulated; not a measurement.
{"title": "A matched pair for the selective deposition of HfO₂: HfCl₄, with aniline as the inhibitor, on O-covered Mo and on SiO₂", "precursor": "HfCl₄ [hafnium tetrachloride]", "inhibitor": "aniline", "series": ["Selective deposition: HfCl₄ [hafnium tetrachloride], after aniline, on two surfaces. The first is each member in turn, and the second is amorphous SiO₂ with 4.1 OH per nm²"], "method": "Plane-wave PAW DFT, on periodic slabs. Learned potentials quenched any glass and proposed the poses and paths, and r²SCAN+rVV10 refined the lowest, so it gives the structures, bond lengths and charges. The other functionals' energies are single points on those structures, with hybrids only where the slab has a gap. A lower pose or path may exist, and only a few sorts of first reaction were searched. On a layer those were up to three sorts at what is left of the surface, and one attack on the inhibitor.", "known_errors": "Such calculations failed our test of whether they predict a measured selectivity. A kinetic rule, which we fixed beforehand, turned their energies into a call of growth on one surface, on the other, or with no selectivity. It was right for 22 of 50 published cases (44%), where always saying “no selectivity” is right for 25. Of the 25 selective cases it got 6 and had 3 backwards, and it called 9 of the other 25 selective. Where all the functionals agreed it was right for 19 of 38. On 24 further cases it got 11, as does that same guess. This tests the slabs, the energies and that rule together, and says nothing of any one energy's accuracy. The simpler comparisons of rates that are given here weren't tested themselves, and neither they nor the methods' agreement should be read as a forecast of whether or where a film grows. Each surface is one small, ideal patch, which is taken to stay as it is. A rate is that of the most reactive site that was found, however scarce, so a face with few such sites can seem as reactive as one with many. Steps, grain boundaries, dirt, later reactions, the precursor's decomposition in the gas and the growth of nuclei are left out, so a ratio of first steps' rates isn't a film's selectivity. This method's transition states missed our check against measurements: r²SCAN+rVV10 put 18 of 19, mostly of small molecules on silicon and metals, lower against the gas than experiments do, and was off by 0.38 eV on average (76% of their mean size, or 3.7 decades in a rate at 250 °C), and rev-vdW-DF2 by 0.30 eV (59%). A second check judged r²SCAN+rVV10's mean errors by pass marks that we fixed beforehand. Its measurements are mostly of small molecules, and its desorptions mostly of weakly bound ones, near 200 K. The 55 free-energy barriers to desorption from metals were 22% off, mostly too high, which passes, but is no better than guessing one value for all (rev-vdW-DF2 was 30% off, mostly too low, and misses). Without Au and Ag r²SCAN+rVV10's error is 32%, which would miss. The 31 on bare oxides and graphite were 18% off, which passes (rev-vdW-DF2 was 29% off, and misses). The 20 prefactors of desorption were 1.5 decades off, mostly too high, which only just passes, but is no better than guessing one value for all. The 16 free-energy barriers to a first reaction on metals were 26% off, mostly too low, which misses (rev-vdW-DF2 was 26% off, mostly too low, and misses). The 14 free-energy barriers to a layer's decomposition on metals were 51% off, mostly too high, which misses, and is no better than guessing one value for all (rev-vdW-DF2 was 50% off, and misses). The worst was four times too high, in a perfect layer that left its fragments no free site, and 3 more layers gave no value. The 10 chances that a precursor reacts at a collision were 4.2 decades off, too high in 8, which misses, and is no better than guessing one value for all (rev-vdW-DF2 was 4.0 decades off, too high in 8, and misses). About half of those references are our estimates from the dose that saturates a face, whereas the calculation is for its best site. The 12 chances that H₂ or CH₄ reacts at a collision with a metal were 1.6 decades off, too high in 12, which passes (rev-vdW-DF2 was 1.0 decades off, too high in 10, and passes). The 43 full layers' densities were 27% off, which misses. On metals the outcome was right for 42 of 43 molecules that react on heating, and 18 of 27 that leave whole, which misses. Another 5 of its slowest cases hadn't ended. No rate was checked for a precursor of Mo, Ru or Hf, on a native oxide, or for any precursor on a layer. The SiO₂ slab isn't in its lowest form. The values here count from the slab as it was prepared, unless they say otherwise.", "definitions": "Energies are electronic ones, in eV, with no zero-point term. A binding energy, a top and a reaction energy count from the surface and the molecule apart, and are negative where they lie lower. A reaction's top is its highest saddle, or what stands in for one, and its products may lie higher still. Its barrier is that top above the whole molecule's bound state, as it's given. No barrier was searched between that state and the gas or a path's start, so the desorption barrier is taken as the binding's size. A reaction's values are those of the site where its path was followed, and its product may lie lower at another. A table of the fastest reaction's rates takes each method's own fastest at each temperature. But on a layer each reaction's way in from the gas was followed too, and gives the top where it's the harder step. A star marks what is bound to the surface, and ·H a molecule or ligand that has taken up a hydrogen.", "rates": {"about": "Rates are by transition-state theory, from each named method's energies on r²SCAN+rVV10's structures, with a value for each temperature. The spread is the range of the methods' logarithms. rev-vdW-DF2 and optB88-vdW are close kin, so their agreement shows little. Gases are ideal, with their translation, rigid rotation, symmetry number and spin. Calculated vibrations are r²SCAN+rVV10's harmonic ones, of the whole molecule and of the surface's light atoms that it engages. A small imaginary one counts as real, and any under 50 cm⁻¹ is raised to that. Vibrations from the clean face are r²SCAN+rVV10's harmonic ones for the same sort of state without the inhibitor, so they leave out any entropy that crowding takes. Estimated vibrations come from a rule of ours, which turns a gas's rigid motions into soft vibrations and is fitted to calculated ones, so their prefactors are only typical ones. On 919 calculated states, most of them outside that fit, it misses the free energy's thermal part by 12% on average (about 13-fold in a rate at 280 °C), and by far more with bulky ligands, so it's shifted to match a like calculated state where there is one. Every site is taken to cover 0.2 nm², to match the calculated one, to ignore its neighbours and to trap each molecule that strikes it while it's empty. Desorption follows from that by detailed balance. “At once” marks a constant over kT/h, about 10¹³ s⁻¹, where this theory fails and no spread is given. A reaction's rate is how fast an unreacted site is converted for good, if that were its only reaction. A product can fall back until its by-product leaves, or until a further step uses it up, which is assumed to take a second. Only the time that a site spends unreacted is counted, so a rate can exceed that step's. A reaction with no barrier, whose product lies below the bound molecule, is taken straight from the gas, with no wait as that molecule, so its rate is an upper limit. An H atom that splits off an arriving molecule on a metal is assumed not to return. The rate includes the wait for a molecule, so it can't exceed the collisions, and methods that all reach that limit may still differ on the barrier. Tunnelling, other conformers and a weakly bound molecule's free gliding are left out, so the spread isn't the whole error. These are single steps on an ideal face, and not rates of growth.", "celsius": [150, 250, 350], "pressures_Pa": {"precursor": 10, "inhibitor": 100}}, "surfaces": {"O-covered Mo": {"is": "Mo(110), with half a layer of O in threefold hollows (2×1)", "note": "The pattern of O is borrowed from W(110).", "work_function_eV": {"r²SCAN+rVV10": 5.17}}, "SiO₂": {"is": "amorphous SiO₂ with 4.1 OH per nm²", "note": "This is one patch of 1.5 nm² of one glass, whose sites differ from each other and from other patches'. It has strained small rings, and hollows about 5 Å deep.", "slab's_band_edges_from_the_vacuum_eV": {"r²SCAN+rVV10": {"highest_filled": -8.15, "lowest_empty": -1.93}, "HSE06-D3(BJ)": {"highest_filled": -9.09, "lowest_empty": -1.75}}}}, "precursor_on_the_clean_surfaces": {"O-covered Mo": {"cell": "1.12 nm², 72 atoms before the gas, 3×3 k-points and 540 eV", "whole_molecule": {"held_by": "2 bonds between its Hf and the face's O, 3 bonds between its Cl and the face's Mo and 2 bonds between its Hf and the face's Mo", "shortest_distances_Å": {"its Hf to the face's O": 2.16, "its Cl to the face's Mo": 2.61, "its Hf to the face's Mo": 3.17}, "its_most_stretched_bond": "Hf–Cl, by 12%", "bader_charge_of_the_bound_molecule_e": 0.05, "binding_energy_eV": {"r²SCAN+rVV10": -2.45, "rev-vdW-DF2": -2.05, "optB88-vdW": -2.2, "spread": "0.40 eV (16%)"}, "vibrations": "calculated", "desorption": {"log10_prefactor_per_second_at_250_C": 16.8, "log10_rate_constant_per_second": {"r²SCAN+rVV10": [-11.1, -5.8, -2.2], "rev-vdW-DF2": [-6.4, -2.0, 1.0], "optB88-vdW": [-8.1, -3.3, -0.1], "spread": [4.7, 3.8, 3.2]}}}, "fastest_reaction_by_r²SCAN+rVV10_at_250_C": {"equation": "HfCl₄ → HfCl₃* + Cl*", "doubts": ["Some of these results are doubtful; see the notes after them."], "sort": "scission of its Hf–Cl bond", "bader_charge_of_the_gas's_atoms_at_its_end_e": -0.02, "reaction_energy_eV": {"r²SCAN+rVV10": -2.81, "rev-vdW-DF2": -2.34, "optB88-vdW": -2.35, "spread": "0.47 eV (17%)"}, "vibrations": "calculated", "notes_on_the_results": {"doubts": ["No barrier was found on the path to its product, so its rate is an upper limit."]}}}, "SiO₂": {"cell": "1.45 nm², 101 atoms before the gas, 1×1 k-points and 540 eV", "whole_molecule": {"held_by": "2 bonds between its Hf and the face's O and 2 hydrogen bonds between its Cl and the face's H", "shortest_distances_Å": {"its Hf to the face's O": 2.32, "its Cl to the face's H": 2.36}, "its_most_stretched_bond": "Hf–Cl, by 6%", "bader_charge_of_the_bound_molecule_e": -0.04, "binding_energy_eV": {"r²SCAN+rVV10": -1.32, "rev-vdW-DF2": -1.03, "optB88-vdW": -1.28, "HSE06-D3(BJ)": -1.36, "ωB97M-V": -1.44, "spread": "0.41 eV (31%)"}, "vibrations": "calculated", "desorption": {"log10_prefactor_per_second_at_250_C": 17.4, "log10_rate_constant_per_second": {"r²SCAN+rVV10": [3.0, 5.7, 7.6], "rev-vdW-DF2": [6.4, 8.5, 9.9], "optB88-vdW": [3.5, 6.2, 8.0], "HSE06-D3(BJ)": [2.5, 5.4, 7.3], "ωB97M-V": [1.6, 4.6, 6.7], "spread": [4.8, 3.9, 3.2]}}}, "fastest_reaction_by_r²SCAN+rVV10_at_250_C": {"equation": "O–H* + HfCl₄ → O–HfCl₃* + HCl", "sort": "exchange of its Cl with the face's O–H", "lengths_at_its_top_Å": {"O–H, parting": 1.39, "H–Cl, forming": 1.43, "Hf–O, forming": 2.1}, "reaction_energy_with_the_by_product_in_the_gas_eV": {"r²SCAN+rVV10": -0.56, "rev-vdW-DF2": -0.43, "optB88-vdW": -0.59, "HSE06-D3(BJ)": -0.66, "ωB97M-V": -0.67, "spread": "0.24 eV (43%)"}, "desorption_barrier_of_the_by_product_eV": {"r²SCAN+rVV10": 0.5, "rev-vdW-DF2": 0.4, "optB88-vdW": 0.49, "HSE06-D3(BJ)": 0.43, "ωB97M-V": 0.49, "spread": "0.10 eV (20%)"}, "vibrations": "calculated", "log10_prefactor_per_second_at_250_C": 12.5}}}, "inhibitor_on_the_clean_surfaces": {"O-covered Mo": {"cell": "1.12 nm², 72 atoms before the gas, 3×3 k-points and 540 eV", "whole_molecule": {"held_by": "1 bond between its N and the face's Mo", "shortest_distances_Å": {"its N to the face's Mo": 2.4}, "its_most_stretched_bond": "N–C, by 3%", "bader_charge_of_the_bound_molecule_e": 0.15, "binding_energy_eV": {"r²SCAN+rVV10": -1.38, "rev-vdW-DF2": -1.22, "optB88-vdW": -1.35, "spread": "0.16 eV (12%)"}, "vibrations": "calculated", "desorption": {"log10_prefactor_per_second_at_250_C": 17.9, "log10_rate_constant_per_second": {"r²SCAN+rVV10": [3.0, 5.8, 7.8], "rev-vdW-DF2": [4.9, 7.4, 9.1], "optB88-vdW": [3.3, 6.1, 8.0], "spread": [1.9, 1.6, 1.3]}}}, "fastest_reaction_by_r²SCAN+rVV10_at_250_C": {"equation": "aniline → NHPh* + H*, by N–H scission, with the H going to the face's O", "doubts": ["Some of these results are doubtful; see the notes after them."], "sort": "scission of its N–H bond at the face's O", "lengths_at_its_top_Å": {"N–H, parting": 1.41, "H–O, forming": 1.11}, "bader_charge_of_the_gas's_atoms_at_its_end_e": 0.19, "reaction_energy_eV": {"r²SCAN+rVV10": -0.98, "rev-vdW-DF2": -0.76, "optB88-vdW": -0.84, "spread": "0.22 eV (22%)"}, "vibrations": "calculated and estimated", "log10_prefactor_per_second_at_250_C": 12.7, "notes_on_the_results": {"doubts": ["By r²SCAN+rVV10 at 250 °C its H could return within a second, so its rate holds only if that H is carried off.", "Its reaction energy is that of a lower form of the product, to which no way was calculated."]}}, "other_reactions": [{"equation": "aniline → NHPh* + H*, by N–H scission, on the face's metal atoms", "r²SCAN+rVV10": {"reaction_energy_eV": -1.77}}, {"equation": "aniline → C₆H₆N* + H*, by C–H scission, with the H going to the face's O", "r²SCAN+rVV10": {"reaction_energy_eV": -0.81}, "notes_on_the_results": {"doubts": ["At 250 °C its product mostly falls back."]}}, {"equation": "aniline → C₆H₆N* + H*, by C–H scission, on the face's metal atoms", "doubts": ["Some of these results are doubtful; see the notes after them."], "r²SCAN+rVV10": {"reaction_energy_eV": -1.18}, "notes_on_the_results": {"doubts": ["Its reaction energy is that of a lower form of the product, to which no way was calculated."]}}]}, "SiO₂": {"cell": "1.45 nm², 101 atoms before the gas, 1×1 k-points and 540 eV", "whole_molecule": {"held_by": "1 hydrogen bond between its N and the face's H", "shortest_distances_Å": {"its N to the face's H": 1.73}, "bader_charge_of_the_bound_molecule_e": 0.11, "binding_energy_eV": {"r²SCAN+rVV10": -1.13, "rev-vdW-DF2": -1.03, "optB88-vdW": -1.3, "HSE06-D3(BJ)": -1.16, "ωB97M-V": -1.17, "spread": "0.27 eV (24%)"}, "vibrations": "calculated", "desorption": {"log10_prefactor_per_second_at_250_C": 17.4, "log10_rate_constant_per_second": {"r²SCAN+rVV10": [5.1, 7.5, 9.0], "rev-vdW-DF2": [6.3, 8.5, 9.9], "optB88-vdW": [3.1, 5.8, 7.7], "HSE06-D3(BJ)": [4.7, 7.2, 8.8], "ωB97M-V": [4.7, 7.1, 8.7], "spread": [3.2, 2.7, 2.2]}}}, "fastest_reaction_by_r²SCAN+rVV10_at_250_C": {"equation": "OH* + aniline → NHPh* + H₂O", "doubts": ["Some of these results are doubtful; see the notes after them."], "sort": "condensation of its N–H with the face's O–H group", "lengths_at_its_top_Å": {"N–H, parting": 1.34, "O–H, parting": 1.34, "Si–N, forming": 1.85, "H–O, forming": 1.18}, "desorption_barrier_of_the_by_product_eV": {"r²SCAN+rVV10": 0.5, "rev-vdW-DF2": 0.38, "optB88-vdW": 0.46, "HSE06-D3(BJ)": 0.39, "ωB97M-V": 0.47, "spread": "0.12 eV (24%)"}, "vibrations": "calculated", "log10_prefactor_per_second_at_250_C": 11.8, "notes_on_the_results": {"doubts": ["An approximate top stands in for its transition state, so its rate is rough.", "Its top is a saddle that a separate search of ours found, and wasn't converged again here."]}}, "other_reactions": [{"equation": "aniline → NHPh* + H*, by N–H scission, opening one of the face's Si–O bonds", "r²SCAN+rVV10": {"reaction_energy_eV": -0.46}, "notes_on_the_results": {"doubts": ["At 250 °C its product mostly falls back."]}}]}}, "inhibitor_layers": {"O-covered Mo": {"form": "a layer of C₆H₆N from aniline, held by N–Mo bonds (aniline → C₆H₆N* + ½ H₂)", "molecules_in_the_cell": 7, "molecules_per_nm2": 3.9, "height_Å": 5.0, "bonds_to_the_face": {"N–Mo": {"for_each_molecule": 2.0, "mean_Å": 2.18}}, "share_of_the_face_hidden_from_above": 0.95, "widest_opening_from_above_Å": 1.2, "widest_opening_with_one_missing_Å": 2.1, "energy_of_adding_the_first_eV": {"r²SCAN+rVV10": -1.37, "rev-vdW-DF2": -1.2, "optB88-vdW": -1.28, "spread": "0.17 eV (12%)"}}, "SiO₂": {"form": "a layer of C₆H₆N from aniline, held by N–Si bonds, in place of some of the face's OH (aniline + OH* → C₆H₆N* + H₂O)", "molecules_in_the_cell": 5, "molecules_per_nm2": 3.4, "height_Å": 3.9, "bonds_to_the_face": {"N–Si": {"mean_Å": 1.7}}, "hydrogen_bonds": {"the face's O–H to its N": {"for_each_molecule": 0.2, "mean_Å": 1.78}, "its N–H to the face's O": {"for_each_molecule": 0.2, "mean_Å": 2.17}}, "share_of_the_face_hidden_from_above": 0.81, "widest_opening_from_above_Å": 3.2, "widest_opening_with_one_missing_Å": 4.3, "energy_of_adding_the_first_eV": {"r²SCAN+rVV10": 0.11, "rev-vdW-DF2": 0.12, "optB88-vdW": -0.07, "HSE06-D3(BJ)": -0.05, "ωB97M-V": 0.0, "spread": "0.19 eV (173%)"}, "notes_on_the_results": {"doubts": ["By r²SCAN+rVV10 this form wouldn't be taken up in 100 s at 100 Pa and then stay for a second, between 100 and 300 °C, so the layer may not form.", "At 200 °C, with the inhibitor at 100 Pa and what it gives off at 0.1 Pa, this layer's free energy is about 0.4 eV a cell above that of a layer of 1 molecule, by r²SCAN+rVV10 and a lone molecule's thermal terms. So it would fill only with more of the inhibitor, or less of that gas."]}}}, "precursor_on_a_full_layer": {"O-covered Mo": {"cell": "1.82 nm², with 208 atoms in the slab and its layer, 2×2 k-points and a cutoff of 540 eV", "not_searched": ["The products of scission of its Hf–Cl bond didn't keep their bonds as DFT relaxed them."], "whole_molecule": {"held_by": "bonding of its Hf to an inhibitor's C", "shortest_distances_Å": {"its Hf to an inhibitor's C": 2.79}, "height_of_its_Hf_above_the_undisturbed_layer's_highest_heavy_atom_Å": 1.7, "bader_charge_of_the_bound_molecule_e": -0.07, "binding_energy_eV": {"r²SCAN+rVV10": -0.6, "rev-vdW-DF2": -0.46, "optB88-vdW": -0.64, "spread": "0.18 eV (30%)"}, "vibrations": "estimated", "desorption": {"log10_prefactor_per_second_at_250_C": 17.4, "log10_rate_constant_per_second": {"r²SCAN+rVV10": [11.5, 12.7, "at once"], "rev-vdW-DF2": ["at once", "at once", "at once"], "optB88-vdW": [11.0, 12.3, 13.1]}}}}, "SiO₂": "It wasn't calculated, since this layer isn't shown to stay at any of these temperatures, by any of the methods."}, "precursor_on_a_layer_with_one_molecule_missing": {"O-covered Mo": {"cell": "1.82 nm², with 195 atoms in the slab and its layer, 2×2 k-points and a cutoff of 540 eV", "doubts": ["Some of these results are doubtful; see the notes after them."], "whole_molecule": {"held_by": "hydrogen bonding of its Cl to an inhibitor's H", "shortest_distances_Å": {"its Cl to an inhibitor's H": 2.34}, "height_of_its_Hf_above_the_undisturbed_layer's_highest_heavy_atom_Å": 0.6, "bader_charge_of_the_bound_molecule_e": -0.04, "binding_energy_eV": {"r²SCAN+rVV10": -0.67, "rev-vdW-DF2": -0.53, "optB88-vdW": -0.77, "spread": "0.24 eV (36%)"}, "vibrations": "estimated", "desorption": {"log10_prefactor_per_second_at_250_C": 16.5, "log10_rate_constant_per_second": {"r²SCAN+rVV10": [9.8, 11.1, 11.9], "rev-vdW-DF2": [11.5, 12.4, 13.1], "optB88-vdW": [8.6, 10.1, 11.1], "spread": [2.9, 2.3, 2.0]}}}, "notes_on_the_results": {"doubts": ["The whole precursor also has a lower state between the inhibitors. In r²SCAN+rVV10 it lies at -1.06 eV from the gas, and a held structure on that way in at -0.18. The rates don't wait in it, and so may be too high where it's cool."]}}, "SiO₂": "It wasn't calculated, since this layer isn't shown to stay at any of these temperatures, by any of the methods."}, "comparison": {"about": "These are calculated steps on ideal slabs, and no forecast of whether or where a film grows, even where the methods agree. A rule that we built on such steps called 22 of 50 published cases of selective deposition rightly (44%), where always saying “no selectivity” gets 25. What follows comes from the same states as the rates above. The precursor's uptake is how often an empty site gains it for at least a second. Where the bound molecule stays that long, every collision is assumed to count, less any that a calculated saddle before that state turns back. Otherwise it's the collisions times the chance of its likeliest reaction that leaves its central atom there. It has a range where a product can fall back or carry that atom off, or where the whole molecule, if it ignored its neighbours, would fill most sites but leaves within a second, as the further step that uses that state up takes a second or no time. Where r²SCAN+rVV10 has a by-product leave within that second, its calculated exit is the further step, and gives no range. By our own criterion the inhibitor stays where a lone molecule takes the layer's form within 100 s at 100 Pa, and then can't return to the gas within a second. A form that loses an H to a metal, or an acidic one to a bare metallic nitride's N or a metal's adsorbed O (whose hop to the metal is assumed), stays instead unless it's over 0.2 eV uphill in free energy, with that H adsorbed or gone as H₂ at 0.1 Pa, and always where we lack the H's energy. The layer is then taken to be complete, unless heat removes one of its molecules, or takes one over the top of a scission on a metal (other than a β hydrogen's), within a second, which may only thin it, and the precursor then has no rate. Nor has it where a form that wouldn't last crosses such a top, or loses one of two fragments other than H, sooner than it returns to the gas. Otherwise, where no form stays the surface is taken to be clean, though a few molecules may still break there, and where only another form does, whose layer wasn't calculated, the precursor has no rate. A layer is full by our own cut-off on what a further molecule gains, and a missing molecule's site is as it was before the inhibitor came. Further bonds, cross-links and reactions of a molecule's leftover ligands are left out, and only a few sorts of loss were searched. A form that has given off a by-product is assumed not to return, though on a hydroxylated oxide it might, by taking a neighbouring OH's proton.", "the_inhibitor's_fate": {"O-covered Mo": {"note": "These leave out its decomposition, which has no calculated rate.", "r²SCAN+rVV10": ["stays unless it decomposes", "stays unless it decomposes", "stays unless it decomposes"], "rev-vdW-DF2": ["stays unless it decomposes", "stays unless it decomposes", "stays unless it decomposes"], "optB88-vdW": ["stays unless it decomposes", "stays unless it decomposes", "stays unless it decomposes"]}, "SiO₂": {"r²SCAN+rVV10": ["reacts too slowly to stay", "reacts too slowly to stay", "reacts too slowly to stay"], "rev-vdW-DF2": ["reacts too slowly to stay", "reacts too slowly to stay", "reacts too slowly to stay"], "optB88-vdW": ["reacts too slowly to stay", "reacts too slowly to stay", "reacts too slowly to stay"], "HSE06-D3(BJ)": ["reacts too slowly to stay", "reacts too slowly to stay", "reacts too slowly to stay"], "ωB97M-V": ["reacts too slowly to stay", "reacts too slowly to stay", "reacts too slowly to stay"]}}, "log10_of_the_precursor's_uptake_on_O-covered Mo_over_that_on_SiO₂": {"without the inhibitor": {"r²SCAN+rVV10": [0.0, 0.0, 0.0], "rev-vdW-DF2": [0.1, 0.4, 0.9], "optB88-vdW": [0.0, 0.0, 0.1], "spread": [0.1, 0.4, 0.9]}}, "at_250_C": {"the inhibitor": "By r²SCAN+rVV10, on O-covered Mo the inhibitor stays unless it decomposes, and on SiO₂ it reacts too slowly to stay. On O-covered Mo the layer's form lasts only if the H that it loses is carried off. On O-covered Mo no rate is given for the layer's loss by heat or H₂O. On SiO₂ the inhibitor would react in about 10^4.9 s, so a longer dose or a slightly lower barrier would leave some of it. On SiO₂ the inhibitor's own barrier is rough, as its top is no saddle.", "without the inhibitor": "By r²SCAN+rVV10, on O-covered Mo the precursor binds by 2.4 eV and stays, and is assumed to be taken up at every collision, which is an upper limit, as any barrier on its way in is left out. On SiO₂ the precursor is taken up by reacting (O–H* + HfCl₄ → O–HfCl₃* + HCl), at about 10^4 s⁻¹. Its calculated uptake is within tenfold on the two by all 3 methods. It's over 1 s⁻¹ on both by all 3 methods."}}, "run_times": {"about": "Measured hours of all the calculations that this pair draws on, most of which other records share. A card is a GPU.", "programs": ["dft", "dft", "PET-MAD-S 1.6.0", "dft-python", "simple-dftd3 1.7"], "r²SCAN+rVV10": {"core_hours": 1344.11}, "rev-vdW-DF2": {"core_hours": 191.36}, "optB88-vdW": {"core_hours": 232.44}, "HSE06-D3(BJ)": {"core_hours": 2.75, "card_hours": 0.1}, "ωB97M-V": {"core_hours": 6.97, "card_hours": 0.2}, "searches, and other runs": {"core_hours": 474.51, "card_hours": 0.21}}}